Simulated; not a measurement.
{"formula": "ScHf2Ga2", "space_group": "P4/mbm", "property": "Bader charges", "method": {"name": "r²SCAN, with Bader's analysis of the density", "program": "our DFT code", "known_error": "In our tests on over 100 crystals, our DFT code's and VASP's mean charges of an element differed by 0.01 e in the median, and by about 0.3 e at most, in perchlorates, where our DFT code's match a calculation with all the electrons."}, "notes": ["A Bader charge is not an oxidation state: in a salt it's usually smaller, and in an alloy it also counts how the atoms share the space.", "Our own script averages the atoms' charges, and gives any maximum of the density on a bond between two like atoms of a non-metal or metalloid to those atoms.", "Electrons between the atoms, as in an electride, count as an atom's unless the density has a maximum there.", "The values leave out spin–orbit coupling."], "caution": "The crystal's structure or ground state is in some doubt; see the notes after the results.", "values": {"mean_charges_e": {"Sc": 1.39, "Hf": 1.01, "Ga": -1.7}, "mean_basin_volumes_Å3": {"Sc": 12.4, "Hf": 18.9, "Ga": 23.5}}, "structure": {"cell": {"a": 7.188, "c": 3.76}, "sites": [["Sc", "2a", 0, 0, 0], ["Hf", "4h", 0.1752, 0.6752, 0.5], ["Ga", "4g", 0.3762, 0.8762, 0]], "relaxed_in": "r²SCAN", "starting_structure": "a calculated one from the Alexandria database"}, "ground_state": {"method": "r²SCAN", "program": "our DFT code", "energy_above_hull_meV_per_atom": 55, "magnetic_order": "ferromagnetic"}, "notes_on_the_results": {"notes": ["The remaining notes are on the crystal's structure and ground state.", "DFT often gives a metal weak moments that the real one lacks, so this one's may not be real."]}, "run_times": {"this_property": ["Our DFT code, r²SCAN single point with Bader charges (10 atoms, 448 k-points, spin-polarised): 42 s on 16 vCPUs (AMD EPYC)."]}}